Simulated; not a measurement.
{"reaction": "[SnF₃(H₂O)₃]⁺ + 2 e⁻ ⇌ [SnF₃]⁻ + 3 H₂O", "what": "Reduction of Sn(IV) with 3 × fluoride, at a net charge of +1, to Sn(II), with no proton", "ligand": {"name": "fluoride", "as_a_neutral_molecule": "HF", "SMILES_without_its_movable_protons,_and_with_its_donors_numbered": "[F-:1]"}, "about": "An equilibrium in water at 25 °C and infinite dilution, of the sort that decides what wet etches, cleans and polishes dissolve and keep in solution. A complex here has one central atom, and is given in its lowest form found, with whatever number of bound waters that has. Ions and ligands are crossed to fill series, so many of these species would really precipitate, polymerise or react further, or form too slowly to be seen, and none of that is considered.", "series": ["Reduction of M(IV) with 3 × fluoride, at a net charge of +1, to M(II), with no proton", "Reduction of Sn(IV) with 3 × L, at a net charge of +1, to Sn(II), with no proton", "Reduction of Sn(IV) with n × fluoride, at a net charge of +1, to Sn(II), with no proton", "Reduction of Sn(IV) with 3 × fluoride, at a net charge of q, to Sn(II), with no proton"], "method": {"solvent": "There are two models of the water, both inside a continuum. The fuller one gives each solute 12 explicit outer waters, beyond any that are bound to its centre. The other has no outer waters. The continuum has no hydrogen bonds, and hydrates small or highly charged ions too weakly, so without outer waters a reaction that neutralises charge is often too favourable by many powers of ten.", "structures": "The learned potential OrbMol-v2, with a cheap continuum and corrections from DFT, searched the number of bound waters, the donors, the protons' places, the shape and the conformation. The lowest forms were then relaxed in B3LYP-D4 by PySCF, in C-PCM water with SMD's radii, with def2-SVP on H to F, def2-TZVP on heavier atoms (less the main groups' f functions), and diffuse functions on N, chalcogens and halogens. They were ranked by their free energy in ωB97M-V, the main method, less 8 kJ/mol for each bound water, which is our estimate of its gain from outer waters. The lowest was given outer waters, as were any close second and any likely form with one or two more bound waters, which may last only among outer ones. The lowest of those was then taken, by that method and the potential's vibrations, or by DFT's own where those were in doubt. It's used in every method. The model with no outer waters uses the form from which that cluster was begun, which needn't be its own lowest. Except under its clusters, a species is described below as it is with no outer waters.", "outer_waters": "The learned potential searched about 250 arrangements of the outer waters on that form, and B3LYP-D4 relaxed the whole of the likeliest cluster in which the solute keeps its protons and ligands. Its vibrations are from one-sided differences of DFT's forces, less the potential's estimate of their anharmonic error. A solute X has the chemical potential of X(H₂O)₁₂, less that of (H₂O)₁₂ at a twelfth of the liquid's concentration. One minimum so stands for the liquid's many arrangements. Bound waters may come off as it relaxes, which leaves more than 12 outer ones, and those further ones are subtracted at water's own chemical potential. The solute's conformation isn't searched again among the waters, so it may keep an inner hydrogen bond that they would really open. A free ligand, or an ion with only water's ligands, usually has the mean of two or three independent searches. Any CCSD(T) value with outer waters is ωB97M-V's, plus what CCSD(T) changes in the reaction without them, in which each proton is for this counted as H₃O⁺ less H₂O. There is none if a species has another form among the waters.", "free_energies": "All methods share the terms for nuclear motion: a rigid rotor with B3LYP-D4's unscaled harmonic vibrations, from differences of its forces, with Grimme's free-rotor entropy for modes under about 100 cm⁻¹. Small imaginary wavenumbers, which waters' nearly free turns often give, count as real. The terms include the spin's multiplicity and the symmetry number, which for a complex and its clusters is that of its donors on the nearest ideal polyhedron, halved if it's chiral and its ligand isn't. A linear complex has the whole molecule's, if that is larger. Other forms, conformers and orbital degeneracy aren't counted. Solutes are at 1 mol/L, and water is the pure liquid.", "energies": "Final energies are single points by PySCF, in the def2-TZVPD basis with density fitting, in SMD's continuum of water at 25 °C, with SMD18's radii for Br and I and at least 2 Å for each metal. Elements past Kr have def2's scalar-relativistic core potentials, and there is no other relativity, no spin–orbit coupling and no counterpoise correction. The second continuum is C-PCM, with 1.2 times the van der Waals radii (1.32 Å for H, and at least 2.4 Å for metals) and no surface tensions. The values in a vacuum are on the same structures. There most ions with two or more negative charges don't bind their last electrons, which only the basis holds in. CCSD(T) is a composite estimate of its basis limit in a vacuum, with ωB97M-V's solvation energy added: Hartree–Fock in quadruple zeta, MP2's correlation extrapolated from triple and quadruple zeta (both by PySCF), and Psi4's DLPNO-CCSD(T) less its local MP2 in triple zeta, with its normal cut-offs, but for a tight one on pairs and looser ones on triples. The bases are jun-cc-pV(n+d)Z for H, B to F and Al to Cl, cc-pwCVnZ for the d block, and aug-cc-pwCVnZ less its highest diffuse shell for the heavier p block, with core potentials from Cu on. The d block's outer cores and the heavier p block's d shells are correlated, and other cores are frozen. On 14 small reactions of ours, the local approximation was 0.014 eV (0.6% of their mean size) from canonical CCSD(T) on average, and at most 0.04 eV (3%), and bound every complex a little too weakly.", "water": "With outer waters, a water molecule's chemical potential is the step from (H₂O)₁₂ to (H₂O)₁₃, by the means of about 16 searches of each. Without them, it's that of one molecule in the continuum, at 55.34 mol/L.", "protons": "With outer waters, the proton's chemical potential is calculated, as the step from (H₂O)₁₂ to H⁺(H₂O)₁₂. Without them it isn't calculated: its hydration free energy is −1112.5 kJ/mol, which Tissandier and colleagues derived from measurements (as given by Kelly, Cramer and Truhlar, J. Phys. Chem. B 111, 408).", "electrons": "The electron is at the standard hydrogen electrode, with H₂ gas at 1 bar calculated in the same method.", "properties": "Charges, spins and Wiberg's bond orders are of ωB97M-V's orbitals in SMD, in intrinsic atomic orbitals that are built on the free atoms' Hartree–Fock orbitals. The frontier levels are that calculation's too, where the lowest empty one is often a diffuse state, and the dipole is about the centre of mass.", "tests": "Of 464 species that were searched again with twice the starts, 13 came out over 14 kJ/mol lower with outer waters, which is 2.5 powers of ten in a constant, and 13 as much higher. The largest fall was 25 kJ/mol. Of 925 searches of outer waters on ions that had several, 1 ended over 25 kJ/mol above their middle one, or the lower of two. Such a stray is left out, but wouldn't be noticed in a complex with a ligand, which nearly always has only one. In 189 reactions with no outer waters, ωB97M-V/def2-QZVPPD was 2.9 kJ/mol from the main method on average (4.2% of their free energies' mean size). In 189 reactions with no outer waters, ωB97M-V by Psi4 was 0.9 kJ/mol from the main method on average (1.3% of their free energies' mean size).", "runs": "The runs below include those on rival forms, whose warnings needn't apply to the forms that are used."}, "results": [{"model": "with 12 outer waters", "equation": "[SnF₃(H₂O)₃]⁺ + 2 e⁻ ⇌ [SnF₃]⁻ + 3 H₂O", "known_error": "Against 76 potentials that were measured, or follow from measured constants, ωB97M-V's values with 12 outer waters were 0.20 V off on average (34% of their mean size), with a mean error of +0.12. The other methods' average misses were: PBE0-D3(BJ) 0.19, r²SCAN-D4 0.31, CCSD(T) 0.08 (on 12). Between like-charged cases that differ only in the ion or the ligand, the 104 changes were off by 35% of their measured mean size, and 96% of the 83 of 0.2 V or more had the right sign. Within one oxidation state, the 46 changes were off by 14% of their measured mean size, and 100% of the 35 of 0.2 V or more had the right sign. The check of ωB97M-V, whose marks were 0.3 V, 50% and 85%, was passed. For the 4 with this ion, the mean error was −0.08. Too few have this case's charges or this ligand to give an error for those.", "scatter": "Independent searches of one solute's outer waters scatter by about 6 kJ/mol, which here is a standard deviation of about 0.04 in the value.", "standard potential against the hydrogen electrode, in V": {"ωB97M-V": 0.04, "PBE0-D3(BJ)": 0.19, "r²SCAN-D4": 0.02, "CCSD(T)": -0.02}, "agreement": "The 4 methods differ in sign, and span 0.21. They share the structures and the model of the water, whose errors aren't in that spread."}, {"model": "with no outer waters", "equation": "[SnF₃(H₂O)₃]⁺ + 2 e⁻ ⇌ [SnF₃]⁻ + 3 H₂O", "known_error": "Against 76 potentials that were measured, or follow from measured constants, ωB97M-V's values with no outer waters were 0.47 V off on average (83% of their mean size), with a mean error of +0.43. The other methods' average misses were: PBE0-D3(BJ) 0.36, r²SCAN-D4 0.27, LC-ωPBE-D3(BJ) 0.44, CCSD(T) 0.29 (on 12). Between like-charged cases that differ only in the ion or the ligand, the 104 changes were off by 29% of their measured mean size, and 99% of the 83 of 0.2 V or more had the right sign. Within one oxidation state, the 46 changes were off by 18% of their measured mean size, and 100% of the 35 of 0.2 V or more had the right sign. The check of ωB97M-V, whose marks were 0.3 V, 50% and 85%, was missed. For the 4 with this ion, the mean error was +0.70. Too few have this case's charges or this ligand to give an error for those.", "standard potential against the hydrogen electrode, in V": {"ωB97M-V": 0.58, "PBE0-D3(BJ)": 0.5, "r²SCAN-D4": 0.38, "LC-ωPBE-D3(BJ)": 0.36, "CCSD(T)": 0.42}, "agreement": "The 5 methods agree in sign, and span 0.22, or 38% of ωB97M-V's value. They share the structures and the model of the water, whose errors aren't in that spread.", "in_another_continuum": {"ωB97M-V in C-PCM": 0.75}}], "free_energy's_parts_kJ_per_mol, with H₂ as the reductant": {"ωB97M-V energy in a vacuum": 2183.8, "ωB97M-V SMD solvation": 62.7, "the protons' cited hydration": -2225.1, "B3LYP-D4 nuclear motion, with spin and symmetry": -134.1, "total with no outer waters": -112.7, "ωB97M-V change to the model with outer waters": 104.7, "total with 12 outer waters": -8.0}, "second_search": {"about": "The species were searched again, with twice the starts and other random numbers, and their outer waters once more. The record's other values are the first search's.", "equation": "[SnF₃(H₂O)₃]⁺ + 2 e⁻ ⇌ [SnF₃]⁻ + 3 H₂O", "ωB97M-V's standard potential against the hydrogen electrode, in V": {"with 12 outer waters": 0.04, "with no outer waters": 0.57}, "ωB97M-V_free_energy_above_the_first_search's_form_with_no_outer_waters_kJ_per_mol": {"[SnF₃(H₂O)₃]⁺": -2.0, "[SnF₃]⁻": 0.0}}, "species": [{"species": "[SnF₃(H₂O)₃]⁺", "spin": "singlet", "coordination_number": 6, "shape": "octahedral", "opposite_each_other": ["F and F", "F and H₂O", "H₂O and H₂O"], "bonds_to_the_centre": [{"donor": "F", "B3LYP-D4_lengths_Å": [1.956, 1.957, 1.958], "ωB97M-V_bond_orders": [0.53, 0.53, 0.54]}, {"donor": "H₂O", "B3LYP-D4_lengths_Å": [2.148, 2.148, 2.156], "ωB97M-V_bond_orders": [0.37, 0.38, 0.36]}], "ωB97M-V_charges_e": {"Sn": 2.18, "F, on average": -0.64, "H₂O, on average": 0.25}, "most_positive_proton": {"on": "O", "ωB97M-V_charge_e": 0.465, "B3LYP-D4_bond_length_Å": 0.977}, "ωB97M-V_levels_eV": {"highest filled": -13.365, "lowest empty": -0.303}, "ωB97M-V_dipole_D": 11.46, "ωB97M-V_SMD_solvation_energy_kJ_per_mol": -412.6, "CCSD_T1_diagnostic": 0.0138, "B3LYP-D4_zero_point_energy_kJ_per_mol": 212.7, "symmetry_number": 2, "searched": {"relaxations by the learned potential": 352, "constitutions ranked by DFT": 12, "forms that DFT began to relax": 9}, "other_forms": [{"form": "[SnF₃(H₂O)₄]⁺", "spin": "singlet", "shape": "pentagonal bipyramidal", "donors": {"F": 3, "H₂O": 4}, "free_energy_above_it_with_no_outer_waters_kJ_per_mol": {"ωB97M-V": 22.5, "PBE0-D3(BJ)": 28.4, "r²SCAN-D4": 19.1, "LC-ωPBE-D3(BJ)": 31.6}}], "B3LYP-D4_harmonic_wavenumbers_cm⁻¹": "98 103 116 121 130 147 165 178 180 181 191 204 366 387 406 471 479 521 545 571 596 757 776 783 1591 1593 1596 3681 3682 3687 3751 3752 3756", "B3LYP-D4_atoms_Å": "Sn 0.000 0.000 0.000; F 1.911 -0.324 0.274; F -0.199 1.122 1.591; F -0.118 -1.144 -1.582; O -0.563 -1.683 1.210; O -2.055 0.501 -0.421; O 0.437 1.696 -1.243; H -0.911 -2.475 0.758; H -2.560 -0.114 -0.986; H -0.261 2.375 -1.317; H -1.136 -1.518 1.983; H -2.627 0.740 0.333; H 1.276 2.167 -1.077", "its_clusters_with_outer_waters": [{"hydrogen_bonds_given_to_the_outer_waters": 6, "hydrogen_bonds_taken_from_them": 3, "ωB97M-V_charge_on_them_e": 0.61, "B3LYP-D4_bonds_to_the_centre_Å": {"F": [1.976, 1.995, 2.01], "H₂O": [2.091, 2.101, 2.11]}, "ωB97M-V_chemical_potential_less_that_with_no_outer_waters_kJ_per_mol": -70.5}], "the_first_cluster's_B3LYP-D4_atoms_Å": "Sn 0.000 0.000 0.000; F 1.959 0.025 -0.256; F 0.167 0.964 1.738; F -0.179 -0.953 -1.761; O 0.122 -1.820 1.041; O -2.105 -0.095 0.106; O -0.216 1.857 -0.936; H -0.166 -2.651 0.513; H -2.503 -1.011 0.285; H -0.741 2.544 -0.386; H -0.481 -1.842 1.865; H -2.576 0.581 0.693; H -0.637 1.856 -1.871; O -2.490 -0.578 -3.216; H -3.272 -0.596 -2.643; H -1.754 -0.865 -2.640; O -1.291 1.882 -3.282; H -1.840 1.059 -3.334; H -1.917 2.619 -3.364; O -0.209 -6.269 0.999; H -0.998 -6.808 1.170; H 0.201 -6.157 1.871; O -1.742 0.689 3.648; H -0.913 0.898 3.173; H -1.532 0.630 4.614; O 0.139 -3.519 -2.695; H 0.104 -2.559 -2.510; H -0.481 -3.656 -3.427; O -3.217 1.686 1.658; H -2.868 1.406 2.542; H -4.183 1.726 1.732; O -1.271 -2.552 5.670; H -1.454 -2.477 4.705; H -2.035 -3.022 6.037; O -1.177 0.151 6.255; H -1.244 -0.831 6.151; H -1.867 0.388 6.893; O -1.605 -1.926 2.981; H -1.766 -0.971 3.205; H -2.344 -2.191 2.396; O -0.823 -3.882 -0.176; H -0.518 -3.909 -1.117; H -0.600 -4.752 0.238; O -3.027 -2.483 0.599; H -3.879 -2.742 0.216; H -2.349 -3.106 0.234; O -1.628 3.546 0.408; H -2.248 2.980 0.928; H -1.111 4.037 1.065"}, {"species": "[SnF₃]⁻", "spin": "singlet", "coordination_number": 3, "shape": "trigonal pyramidal", "bonds_to_the_centre": [{"donor": "F", "B3LYP-D4_lengths_Å": [2.079, 2.079, 2.079], "ωB97M-V_bond_orders": [0.47, 0.47, 0.47]}], "ωB97M-V_charges_e": {"Sn": 1.19, "F, on average": -0.73}, "ωB97M-V_levels_eV": {"highest filled": -9.272, "lowest empty": 1.21}, "ωB97M-V_dipole_D": 7.17, "ωB97M-V_SMD_solvation_energy_kJ_per_mol": -257.5, "CCSD_T1_diagnostic": 0.0174, "B3LYP-D4_zero_point_energy_kJ_per_mol": 10.3, "B3LYP-D4_symmetric_stretch_of_the_bonds_to_the_centre_cm⁻¹": 434, "symmetry_number": 3, "searched": {"relaxations by the learned potential": 352, "constitutions ranked by DFT": 7, "forms that DFT began to relax": 10}, "B3LYP-D4_harmonic_wavenumbers_cm⁻¹": "149 153 185 397 397 434", "B3LYP-D4_atoms_Å": "Sn 0.000 0.000 0.000; F -0.036 2.031 -0.441; F -0.892 -0.402 -1.834; F 1.873 -0.147 -0.892", "forms_compared_with_outer_waters": {"about": "Each is from its own search, and as DFT left it. Their free energies are by ωB97M-V and the learned potential's vibrations, and are unsure by about 10 kJ/mol. ", "forms": [{"form": "[SnF₃]⁻", "spin": "singlet", "shape": "trigonal pyramidal", "donors": {"F": 3}, "free_energy_kJ_per_mol": 0}, {"form": "[SnF₃(H₂O)]⁻", "spin": "singlet", "shape": "seesaw", "donors": {"F": 3, "H₂O": 1}, "free_energy_kJ_per_mol": 16}]}, "its_clusters_with_outer_waters": [{"hydrogen_bonds_given_to_the_outer_waters": 0, "hydrogen_bonds_taken_from_them": 6, "ωB97M-V_charge_on_them_e": -0.34, "B3LYP-D4_bonds_to_the_centre_Å": {"F": [2.103, 2.104, 2.107]}, "ωB97M-V_chemical_potential_less_that_with_no_outer_waters_kJ_per_mol": -7.0}], "the_first_cluster's_B3LYP-D4_atoms_Å": "Sn 0.000 0.000 0.000; F -0.385 1.904 -0.810; F -1.817 -0.640 -0.854; F 0.968 -0.494 -1.801; O 3.642 -0.064 -5.231; H 2.734 0.044 -5.615; H 3.766 -1.022 -5.147; O 1.058 2.756 -4.418; H 0.157 2.623 -4.030; H 1.665 2.237 -3.832; O -2.632 4.886 -3.139; H -2.244 5.483 -3.796; H -2.351 5.252 -2.262; O -0.161 -1.180 -4.199; H -1.069 -0.829 -4.035; H 0.304 -0.988 -3.357; O 2.778 1.223 -2.905; H 3.171 0.719 -3.654; H 2.165 0.589 -2.474; O 0.590 4.444 -0.644; H 0.920 4.676 -1.545; H 0.310 3.505 -0.702; O -2.577 -0.058 -3.416; H -2.271 0.878 -3.446; H -2.403 -0.318 -2.487; O -1.825 5.696 -0.657; H -0.922 5.282 -0.602; H -1.674 6.647 -0.553; O -1.398 2.433 -3.246; H -1.076 2.275 -2.330; H -1.860 3.308 -3.218; O 1.456 5.172 -3.179; H 0.823 5.808 -3.546; H 1.321 4.345 -3.708; O 1.073 0.433 -6.054; H 0.595 -0.160 -5.421; H 1.024 1.315 -5.623; O -4.077 0.332 0.309; H -3.278 -0.059 -0.108; H -4.649 -0.427 0.498"}], "run_times": ["a search by a learned potential (OrbMol-v2, with a cheap continuum), with single points by B3LYP-D4 in C-PCM water in PySCF, 3 runs (3 to 16 atoms): 18 to 139 s each on 8 vCPUs (AMD EPYC, Intel Xeon).", "relaxation of the likeliest forms by B3LYP-D4 in C-PCM water, in PySCF, 3 runs (13 to 16 atoms): 312 to 505 s each on 8 vCPUs (AMD EPYC, Intel Xeon).", "a search by a learned potential (OrbMol-v2, with a cheap continuum), with single points and forces by B3LYP-D4 in C-PCM water in PySCF, 2 runs (10 to 16 atoms): 119 to 141 s each on 8 vCPUs (AMD EPYC, Intel Xeon).", "relaxation of the likeliest forms by B3LYP-D4 in C-PCM water, in PySCF, 5 runs (3 to 10 atoms): 17 to 218 s each on 4 vCPUs (AMD EPYC, Intel Xeon).", "vibrations by B3LYP-D4 in C-PCM water, in PySCF, 4 runs (2 to 4 atoms): 5 to 17 s each on 4 vCPUs (AMD EPYC).", "def2-TZVPD single points in PySCF, in four functionals in SMD water, and in ωB97M-V also in C-PCM and a vacuum, 13 runs (2 to 16 atoms): 5 to 297 s each on 4 vCPUs (AMD EPYC).", "vibrations by B3LYP-D4 in C-PCM water, in PySCF, 5 runs (13 to 16 atoms): 86 to 267 s each on 16 vCPUs (AMD EPYC, Intel Xeon).", "a search of outer waters by a learned potential (OrbMol-v2, with a cheap continuum), 6 runs (40 to 49 atoms): 434 to 1,023 s each on 32 vCPUs (AMD EPYC, Intel Xeon).", "relaxation with outer waters by B3LYP-D4 in C-PCM water, in PySCF, 6 runs (40 to 49 atoms): 334 to 1,150 s each on 16 vCPUs (AMD EPYC, Intel Xeon).", "vibrations with outer waters by B3LYP-D4 in C-PCM water, in PySCF, 6 runs (40 to 49 atoms): 1,247 to 1,605 s each on 32 vCPUs (AMD EPYC, Intel Xeon).", "def2-TZVPD single points in PySCF, in three functionals in SMD water, 4 runs (46 to 49 atoms): 656 to 1,068 s each on 16 vCPUs (AMD EPYC, Intel Xeon).", "a search for forms with more bound waters by a learned potential (OrbMol-v2, with a cheap continuum), with single points by B3LYP-D4 in C-PCM water in PySCF, 2 runs (10 atoms): 37 to 41 s each on 8 vCPUs (AMD EPYC, Intel Xeon).", "def2-TZVPD single points in PySCF, in three functionals in SMD water, 2 runs (40 atoms): 841 to 1,213 s each on 8 vCPUs (AMD EPYC).", "a search by a learned potential (OrbMol-v2, with a cheap continuum), with single points by B3LYP-D4 in C-PCM water in PySCF, 2 runs (7 to 16 atoms): 42 to 141 s each on 16 vCPUs (AMD EPYC).", "a search by a learned potential (OrbMol-v2, with a cheap continuum), with single points and forces by B3LYP-D4 in C-PCM water in PySCF, 2 runs (10 to 16 atoms): 106 to 148 s each on 16 vCPUs (AMD EPYC).", "relaxation by B3LYP-D4 in C-PCM water, in PySCF (2 atoms): 17 s on 4 vCPUs (AMD EPYC)."]}